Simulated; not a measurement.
{"fragment": "Si3H8", "formula": "Si3H8", "covered_by": "Si*, 21 in the cell, or 16.9 a nm²", "face": "tetragonal MoSi₂(112)", "about": "Part of a network of reactions for the thermal atomic layer deposition of MoSi2 on itself. The slab was cut from the crystal at rev-vdW-DF2's lattice (a = 3.215, c = 7.867 Å), and is 8.3 Å thick, with its lowest 57% of atoms held and Si outermost. In rev-vdW-DF2 it had the lowest surface energy of 19 endings of 9 low-index faces that aren't polar, each in its smallest cell, at chemical potentials midway between those of the film's equilibria with its two neighbouring solids. In rev-vdW-DF2's tests of this slab with Cl, CO and an adatom, a finer k-mesh than the energies' moved an energy of adsorption by up to 0.02 eV (1.8%), a wider cell (where the site was the same) by 0.03 eV (2.3%), and more held layers by 0.09 eV (7.4%), where the percentages are of those energies' mean size. Its outer atoms shift off their symmetric places, in patterns that lie within 0.02 eV a cell of one another. The film is taken to be this form of the crystal, though it may grow in another, or be amorphous.", "method": "Plane-wave PAW DFT in our DFT code. rev-vdW-DF2 made the structures and vibrations, from starts that learned potentials proposed, and r²SCAN+rVV10, optB88-vdW and RPBE are single points on those structures. optB88-vdW is close kin to rev-vdW-DF2, so their agreement shows little. RPBE has no dispersion, so it binds large fragments too weakly, to the slab and to each other. A star marks what is adsorbed. Energies are electronic, with no zero-point energy unless they say so. PET-MAD ran with D3 dispersion. The slab is Mo24Si60, with its lowest 48 atoms held, in a cell of 1.24 nm² by 30 Å, with a dipole correction. Its k-mesh is 2×2 shifted for structures and 3×3 for energies, which are extrapolated from a Gaussian smearing of 0.2 eV. Each energy had a search for lower electronic states. rev-vdW-DF2's also tested for a magnet, and the other methods have spin only where it found one. In a bond or a structure the slab's atoms are marked (s) and the layer's (l), and z is from the slab's highest atom under the layer alone. Atoms count as bonded within 1.22 times the sum of their covalent radii plus 0.1 Å, and hollows of different stacking aren't told apart. Wavenumbers are with the slab held still, so by the reduced mass the stretch of a bond to one of its atoms is too low, by up to about half where that atom is much the lighter. The layer is held still too, so the stretch of a heavy atom's bond to one of its light atoms can be several times too low. The layer serves as the surface. Its atoms stay near their places in the lowest arrangement found in which all touch the slab, and none of the slab's moves by over about 1.8 Å. Each energy is taken against that layer alone. Whatever the equation names is added to the whole layer. Whether such a layer would form, or last at a process's temperature, isn't tested here.", "the_layer_alone_in_rev-vdW-DF2": {"copies_by_their_bonds": {"Si to 1 Si": 10, "Si to 1 Mo and 2 Si": 5, "Si to 1 Mo and 3 Si": 2, "no bond to the slab": 2, "Si to 1 Mo and 1 Si": 1, "Si to 1 Mo and 4 Si": 1}, "contacts_of_bonding_length_between_copies": {"Si–Si": 33}, "it_rebuilds_the_face": "It moves atoms of the slab by up to about 1.6 Å."}, "known_errors": ["Against 9 binding energies of H, O and small molecules on Ru, Rh and Ir, derived from measurements, the mean absolute error was 0.33 eV (29% of the mean size) in rev-vdW-DF2, 0.49 (43%) in r²SCAN+rVV10, 0.33 (29%) in optB88-vdW and 0.29 (25%) in RPBE. In rev-vdW-DF2, all of them were too strong. RPBE's error is mostly that of NH₃ and two alkanes, which it binds too weakly or not at all. In rev-vdW-DF2, 7 differences between them of over 0.2 eV (0.61 on average) were 25% off, and 100% had the right sign. So rev-vdW-DF2 missed our pass mark (0.2 eV and 25%, with differences under 50% off and 85% right in sign). Trends between faces are barely tested. No measured case had a halogen, a precursor or a large ligand, or was on Mo or a compound.", "That check is of clean faces. Among spectators only two values were checked, water's binding among O on Ru and CO's barrier to burning among O on Rh (with 0.44 of a layer, against the measured 0.5), and the mean absolute error was 0.18 eV (20% of the mean size) in rev-vdW-DF2, 0.33 (37%) in r²SCAN+rVV10, 0.18 (21%) in optB88-vdW and 0.27 (30%) in RPBE. These are too few for a pass.", "A lower arrangement may exist. A fragment that is no step's reactant has seldom had such a start.", "Of 161 random states and tops on covered faces, a search twice as long from another seed found one lower by over 0.1 eV for 29 (18%), by 1.12 eV at most, and only a higher one for 25. It found one for 1 of the 2 that had none.", "In 14 random cases with no spin in the narrower cells, VASP's r²SCAN+rVV10 gave the saddles' heights over their two ends within 0.008 eV of this program's on average (1.0% of their mean size), and 0.04 eV at worst."], "search": "The learned potential PET-MAD relaxed 112 starts, and then 64 changes to the lowest. The starts brought the free molecule down onto the layer, so a lower form may lie behind a barrier. Another learned potential relaxed the lowest again, with more starts. DFT relaxed 5 of the proposed structures.", "reaction": "Si3H8(g) → Si3H8*", "its_energy_eV": {"covered": {"rev-vdW-DF2": -0.64, "r²SCAN+rVV10": -0.63, "optB88-vdW": -0.74, "RPBE": 0.42, "range": "1.16 eV, 191% of their mean size (0.11 eV without RPBE)", "signs": "differ, but only by RPBE's"}, "clean": {"rev-vdW-DF2": -0.55, "r²SCAN+rVV10": -0.53, "optB88-vdW": -0.64, "RPBE": 0.28}}, "rise_from_the_clean_face_eV": {"rev-vdW-DF2": -0.1, "r²SCAN+rVV10": -0.11, "optB88-vdW": -0.09, "RPBE": 0.14, "range": "0.25 eV, 227% of their mean size (0.02 eV without RPBE)", "signs": "differ, but only by RPBE's"}, "in_rev-vdW-DF2": {"bonded": "no bond to the slab", "bonded_on_the_clean_face": "no bond to the slab", "bonds_to_the_slab_Å": "none, and the nearest contact is 2.90 Å", "own_bonds_Å": {"Si1–H2": 1.5, "Si1–H3": 1.49, "Si1–H4": 1.5, "Si1–Si5": 2.35, "Si5–H6": 1.5, "Si5–H7": 1.5, "Si5–Si8": 2.35, "Si8–H9": 1.5, "Si8–H10": 1.5, "Si8–H11": 1.5}, "bader_charge_e": -0.07, "bader_charges_e": {"Si1": 1.94, "Si5": 1.24, "Si8": 1.94}, "work_function_eV": {"the_layer_alone": 4.62, "with_it": 4.58}, "wavenumbers_cm-1": "28 42 54 61 75 85 119 151 206 295 358 411 444 449 522 548 668 684 827 843 877 889 898 902 907 2087 2101 2107 2119 2126 2131 2147 2154", "structure_Å": "Si1 0.00 0.00 5.12; H2 0.96 1.11 5.42; H3 -0.94 -0.13 6.27; H4 -0.77 0.38 3.90; Si5 1.24 -1.98 4.85; H6 1.96 -1.95 3.53; H7 2.31 -1.95 5.90; Si8 0.12 -4.03 5.11; H9 -0.92 -3.92 6.18; H10 -0.55 -4.49 3.85; H11 1.11 -5.08 5.51"}, "doubts": ["Some of these results are doubtful; see the notes after them."], "notes_on_the_results": {"doubts": ["Si3H8* moves distant atoms of the slab or the layer by up to 0.57 Å, so its energy may include a change of the face itself."]}, "run_times": ["a search for a fragment's layers with the learned potential PET-MAD (113 atoms): 2,237 s on 16 vCPUs (AMD EPYC).", "anneals by molecular dynamics, and relaxations with a learned potential, and not DFT (105 atoms): 147 s on one shared H100.", "relaxations with a learned potential, and not DFT, 2 runs (105 to 116 atoms): 1 to 30 s each on one shared H100.", "rev-vdW-DF2 relaxation of a slab in our DFT code, 10 runs (105 to 116 atoms): 83 to 632 s each on 16 vCPUs (AMD EPYC, Intel Xeon).", "rev-vdW-DF2 single point on a slab in our DFT code, with a search for lower electronic states, 6 runs (105 to 116 atoms): 26 to 846 s each on 16 vCPUs (AMD EPYC, Intel Xeon).", "a search for a fragment's poses with the learned potential PET-MAD (116 atoms): 909 s on 16 vCPUs (AMD EPYC).", "r²SCAN+rVV10 single point on a slab in our DFT code, with a search for lower electronic states, 3 runs (105 to 116 atoms): 164 to 446 s each on 16 vCPUs (AMD EPYC, Intel Xeon).", "optB88-vdW single point on a slab in our DFT code, with a search for lower electronic states, 3 runs (105 to 116 atoms): 58 to 124 s each on 16 vCPUs (AMD EPYC, Intel Xeon).", "RPBE single point on a slab in our DFT code, with a search for lower electronic states, 3 runs (105 to 116 atoms): 71 to 131 s each on 16 vCPUs (Intel Xeon).", "rev-vdW-DF2 force constants of an adsorbate by finite differences in our DFT code, 2 runs (116 atoms): 543 to 911 s each on 16 vCPUs (AMD EPYC, Intel Xeon)."]}